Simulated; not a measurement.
{"material": "amorphous Hf₂Si₂O₅N₂", "defect": "S in place of O", "method": "These results are calculated by density functional theory, in the hybrid HSE06 unless a key names another functional. The film is modelled by 6 periodic cells, with no surface, which were chosen from 12 for a low energy, a wide gap and few dangling bonds. First the learned potential PET-MAD-S 1.6 quenched them from the melt at about 70 K/ps, with springs to keep hot anions from pairing. r²SCAN then aged each by keeping whichever of over 100 local disturbances lowered it, and r²SCAN+rVV10 relaxed it to zero stress. Plain r²SCAN then relaxed its atoms once more. Each site is a random O atom of a cell. The film only relaxes about the defect, and isn't melted or annealed with it, so an impurity that was there during growth may be bonded otherwise. Our plane-wave PAW DFT code relaxed each charge at fixed volume and spin, first in r²SCAN (500 eV) from distorted starts and from the neighbouring charges' structures, and then in HSE06 (450 eV) from the best of those, at Γ. Spin–orbit coupling and zero-point motion are left out. Charged cells have Kumagai and Oba's correction, and vertical levels that of Gake et al., both in our own code, with the film's dielectric constants from perturbation theory in r²SCAN, at Γ in one to three of its cells.", "known_error": "In our tests, mostly on vacancies, H and main-group guests in oxides and nitrides, a site's thermodynamic level in HSE06 moved by 0.05 eV in VASP at the same structures (root mean square), by 0.2 in a cell four times as large, and by 0.2 with 60% more starts, which moved a mean of six sites by 0.1. Most hardly moved, and a few by 1 eV or more. Those starts moved HSE06's vertical levels by 0.4 eV, and formation energies in both HSE06 and r²SCAN by 0.2, apart from two sites in Si₃N₄. Where we compared them, HSE06's gaps of such cells lay from about 1.5 eV under measured ones (SiO₂ and AlN) to about 1 over (Nb₂O₅), so whether a level near an edge is in a real film's gap isn't settled.", "check_against_measurements": "We found no measured level of an identified defect in an amorphous nitride. In HSE06, eleven vertical levels in amorphous oxides were 0.9 eV from measured absorption, photoemission and detrapping energies (root mean square), which misses our bar of 0.6, though an absorption also has the attraction that these leave out. The error in a change was 1.2 eV, against 2.1 for predicting none. HSE06's thermodynamic levels in two silicate glasses failed against redox potentials in melts: under 80% of pairs were in order, and changes were worse than predicting none. A melt compensates each charge and these cells don't, and the errors follow the defect's charge, by about 1 eV for each unit.", "definitions": "A level is the Fermi level at which two relaxed charges are equal in energy, whatever barrier lies between them. A vertical level keeps the atoms of its first charge, and has no attraction between electron and hole. Each method's edges are its own highest filled and lowest empty levels of the same cell with nothing added. They can be tail states, and they and the film's own traps can lie on the miscoordinated atoms that a fast quench leaves. U is the level at which a charge gains an electron less that at which it loses one. It is given only at sites where every carrier is on or beside the defect, so its mean needn't be the difference of the mean levels. A carrier counts as spread if under about half of it lies in a sphere of 15 atoms' volume. So small a cell can't hold a shallow, hydrogen-like state. A state with no unpaired electron is spin-restricted. Each method has its own state of each charge, which is the lowest that it found, except that one with a spread carrier has to be 0.7 eV lower to count, and one with a carrier trapped elsewhere 0.5 eV. Charges that weren't tried can be lower, as the film itself can trap further carriers. A bond is any contact within 0.45 Å of the covalent radii's sum that no third atom bridges at over 80°. Formation energies have the Fermi level at the method's own valence edge, and exchange atoms with orthorhombic S₈ and O₂ molecules. They leave out what the glass itself gained, where undoing the defect shows a gain. An atom's spin or share is that in its Voronoi cell.", "charges_tried": ["+2", "+1", "0", "−1"], "site": "5 of 6", "place_angstrom": [5.77, 5.27, 11.04], "bonds_of_the_O_that_was_there_in_r2scan": "Si at 1.60, Si at 1.65 Å", "the_host_cells_atoms_by_number_of_bonds_in_r2scan": {"Hf": {"4": 2, "5": 2, "6": 10, "7": 6}, "N": {"3": 11, "4": 8, "5": 1}, "O": {"2": 23, "3": 24, "4": 3}, "Si": {"4": 20}}, "structure_before_relaxing_made_from_the_r2scan_host": {"lattice_angstrom": [[10.618, -0.481, -0.106], [-0.513, 11.614, -0.284], [-0.089, -0.256, 11.61]], "positions_angstrom": {"Hf1": [6.09, 10.87, 4.7], "Hf2": [5.88, 0.7, 11.68], "Hf3": [9.76, 3.67, 6.21], "Hf4": [1.76, 4.45, 9.17], "Hf5": [2.47, 8.96, 8.69], "Hf6": [9.91, 1.91, 2.24], "Hf7": [1.46, 0.13, 4.27], "Hf8": [2.86, 9.08, 4.97], "Hf9": [1.27, 7.53, 0.09], "Hf10": [4.61, 1.4, 3.72], "Hf11": [6.99, 8.47, 8.68], "Hf12": [1.08, 6.0, 3.4], "Hf13": [9.9, 6.25, 8.95], "Hf14": [1.81, 0.58, 9.73], "Hf15": [5.32, -0.4, 8.41], "Hf16": [8.43, -0.03, 9.3], "Hf17": [5.89, 6.72, 4.88], "Hf18": [1.42, 6.44, 6.51], "Hf19": [10.07, 9.62, 10.82], "Hf20": [10.38, 9.17, 7.0], "N21": [6.14, 7.63, 6.65], "N22": [10.36, 0.13, 10.39], "N23": [6.43, 0.44, 9.86], "N24": [4.68, 5.22, 5.79], "N25": [2.71, 1.22, 2.49], "N26": [1.7, 9.86, 3.48], "N27": [3.56, 3.17, 3.98], "N28": [1.33, 4.07, 2.5], "N29": [8.08, 9.82, 10.1], "N30": [0.23, 5.09, 7.69], "N31": [3.77, 3.9, 9.77], "N32": [4.62, 10.05, 6.0], "N33": [8.84, 2.13, 9.4], "N34": [4.44, 7.88, 3.98], "N35": [3.41, 7.6, 6.94], "N36": [6.13, 10.68, 0.53], "N37": [3.26, 1.52, 11.28], "N38": [-0.24, 3.24, 0.46], "N39": [10.15, 5.33, 4.83], "N40": [0.63, 1.97, 3.83], "O41": [10.26, 7.29, 3.1], "O42": [2.8, 5.41, 7.72], "O43": [8.35, 2.83, 2.98], "O44": [2.47, 7.1, 2.05], "O45": [5.02, 6.34, 1.87], "O46": [7.47, 2.22, 0.49], "O47": [8.82, 7.84, 8.15], "O48": [6.4, 3.51, 9.19], "O49": [4.63, 1.17, 7.47], "O50": [4.69, 9.06, 8.51], "O51": [9.15, 0.14, 1.98], "O52": [9.87, 9.94, 2.9], "O53": [4.3, 8.8, 1.39], "O54": [5.83, 2.0, 2.27], "O55": [2.04, 4.97, 5.07], "O56": [7.78, 6.66, 4.2], "O57": [4.47, 3.91, 0.88], "O58": [8.12, 3.71, 7.21], "O59": [2.02, 1.0, 7.81], "O60": [5.23, 5.86, 8.55], "O61": [1.74, 7.43, 4.76], "O62": [2.45, 8.1, 10.43], "O63": [8.56, 4.93, 9.47], "O64": [5.99, 1.1, 5.02], "O65": [6.79, 4.5, 1.77], "O66": [2.13, 4.4, -0.09], "O67": [7.2, 9.95, 3.24], "O68": [10.13, 1.73, 6.39], "O69": [0.36, 5.96, 1.21], "O70": [8.37, 9.26, 0.91], "O71": [1.72, 9.71, 6.63], "O72": [3.01, 10.9, 9.09], "O73": [3.08, 0.7, 5.34], "O74": [7.27, -1.31, 8.09], "O75": [9.26, 10.97, 7.5], "O76": [0.87, 5.91, 10.16], "O77": [10.39, 10.8, 5.43], "O78": [0.55, 10.12, 9.12], "O79": [3.05, 3.07, 6.58], "O80": [-0.44, 8.03, 10.62], "O81": [4.67, 10.92, 3.02], "O82": [0.99, 2.65, 9.65], "O83": [9.69, 7.99, 5.55], "O84": [0.76, 7.8, 7.92], "O85": [1.76, -0.21, 0.22], "O86": [0.51, 9.14, 1.12], "O87": [6.41, 8.04, 10.59], "O88": [8.33, -0.1, 5.69], "O89": [3.76, 11.34, 0.65], "Si90": [7.13, 2.93, 1.91], "Si91": [9.35, 6.81, 4.5], "Si92": [3.2, 1.47, 6.83], "Si93": [5.55, 5.13, 0.95], "Si94": [10.17, 1.83, 10.39], "Si95": [4.04, 7.54, 2.38], "Si96": [8.38, 10.25, 2.23], "Si97": [0.35, 9.21, 2.73], "Si98": [4.81, 8.63, 6.88], "Si99": [9.75, 0.18, 6.35], "Si100": [8.0, 3.52, 8.86], "Si101": [7.07, 9.29, 11.37], "Si102": [0.84, 4.42, 0.93], "Si103": [4.27, 6.06, 7.24], "Si104": [4.78, 10.32, 1.49], "Si105": [3.4, 3.22, 11.27], "Si106": [2.08, 2.71, 3.21], "Si107": [3.43, 4.12, 5.36], "Si108": [5.3, 4.61, 9.61], "Si109": [2.92, 0.67, 0.92], "S110": [5.77, 5.27, 11.04]}}, "gap_in_hse06_ev": 4.62, "gap_in_r2scan_ev": 3.65, "levels": [{"charges": "+2/+1", "above_valence_edge_in_hse06_ev": 2.06, "below_conduction_edge_in_hse06_ev": 2.56, "above_valence_edge_in_r2scan_ev": 1.21, "notes_on_hse06": ["Here a carrier lies mainly on the film's atoms beyond the defect's first neighbours at charge +2, in a trap that the film has anyway or that the defect made."]}, {"charges": "+1/0", "above_valence_edge_in_hse06_ev": 0.36, "below_conduction_edge_in_hse06_ev": 4.26, "above_valence_edge_in_r2scan_ev": -0.12}, {"charges": "0/−1", "above_valence_edge_in_hse06_ev": 3.92, "below_conduction_edge_in_hse06_ev": 0.7, "above_valence_edge_in_r2scan_ev": 3.24, "notes_on_hse06": ["Here a carrier lies mainly on the film's atoms beyond the defect's first neighbours at charge −1, in a trap that the film has anyway or that the defect made."]}, {"charges": "+2/0", "above_valence_edge_in_hse06_ev": 1.21, "below_conduction_edge_in_hse06_ev": 3.41, "above_valence_edge_in_r2scan_ev": 0.55, "notes_on_hse06": ["Here a carrier lies mainly on the film's atoms beyond the defect's first neighbours at charge +2, in a trap that the film has anyway or that the defect made."]}], "vertical_levels": [{"from_charge": "+1", "to_charge": "0", "above_valence_edge_in_hse06_ev": 1.58, "below_conduction_edge_in_hse06_ev": 3.04}], "states_in_hse06": [{"charge": "+2", "unpaired_electrons": 0, "carriers": "some trapped elsewhere in the film", "lowest_of_the_charges_tried_at_fermi_levels": "below 1.21 eV", "formation_energy_in_r2scan_ev": 2.72, "correction_included_in_hse06_ev": 0.72, "bonds_of_the_added_S": "Si at 2.06, Si at 2.15 Å", "new_bonds_between_anions": ["N22–N29 at 1.48 Å"], "trapped_pairs": [{"what": "two holes, in a new bond", "mainly_on": [{"atom": "N22", "from_the_added_atom_angstrom": 6.8, "bonds": "N at 1.48, Si at 1.78, Hf at 2.27, Hf at 2.38, Hf at 2.67 Å"}, {"atom": "N29", "from_the_added_atom_angstrom": 5.4, "bonds": "N at 1.48, Si at 1.78, Hf at 2.05, Hf at 2.16 Å"}]}], "other_minima": [{"uncorrected_energy_over_this_in_hse06_ev": 1.54, "unpaired_electrons": 0, "carriers": "on or beside the defect"}], "unpaired_electrons_tried_in_either_method": [0, 2], "starts": {"HSE06": 2, "r²SCAN": 18}, "largest_force_ev_per_angstrom": 0.038, "relaxed_positions_of_atoms_that_moved_over_0.15_angstrom": {"Hf2": [5.8, 0.81, 11.6], "Hf6": [9.92, 1.98, 2.38], "Hf11": [7.0, 8.43, 8.34], "Hf16": [8.34, 0.19, 9.06], "Hf17": [5.84, 6.7, 4.73], "Hf19": [10.25, 9.51, 10.94], "N22": [10.01, 0.06, 10.59], "N29": [8.49, 10.59, 10.28], "N34": [4.43, 8.06, 4.06], "N36": [6.18, 10.88, 0.54], "N37": [3.41, 1.53, 11.31], "O45": [5.0, 6.27, 2.39], "O46": [7.34, 2.36, 0.45], "O47": [8.91, 7.97, 8.17], "O51": [9.17, 0.22, 2.12], "O53": [4.5, 8.77, 1.4], "O65": [6.7, 4.48, 2.01], "O68": [9.99, 1.73, 6.36], "O70": [8.51, 9.47, 0.8], "O82": [0.87, 2.45, 9.81], "O87": [6.86, 8.64, 10.31], "Si93": [5.49, 5.2, 1.25], "Si94": [10.0, 1.84, 10.52], "Si101": [7.28, 9.8, 11.32], "S110": [5.82, 6.01, 11.15]}}, {"charge": "+1", "unpaired_electrons": 1, "carriers": "on or beside the defect", "formation_energy_in_r2scan_ev": 3.93, "correction_included_in_hse06_ev": 0.27, "bonds_of_the_added_S": "Si at 2.14, Si at 2.28 Å", "atoms_with_most_spin": [{"atom": "S110", "spin": 0.68}, {"atom": "O87", "spin": 0.17, "from_the_added_atom_angstrom": 2.5, "bonds": "Si at 1.65, Hf at 2.11 Å"}], "other_minima": [{"uncorrected_energy_over_this_in_hse06_ev": -0.17, "unpaired_electrons": 1, "carriers": "some trapped elsewhere in the film"}], "unpaired_electrons_tried_in_either_method": [1], "starts": {"HSE06": 2, "r²SCAN": 12}, "largest_force_ev_per_angstrom": 0.022, "relaxed_positions_of_atoms_that_moved_over_0.15_angstrom": {"O43": [8.34, 2.66, 3.01], "O45": [5.0, 6.31, 2.21], "O46": [7.35, 2.33, 0.49], "O65": [6.7, 4.4, 2.16], "Si93": [5.56, 5.12, 1.3], "Si108": [5.32, 4.56, 9.47], "S110": [6.42, 5.62, 11.15]}}, {"charge": "0", "unpaired_electrons": 0, "lowest_of_the_charges_tried_at_fermi_levels": "above 1.21 eV and below 3.92 eV", "formation_energy_in_r2scan_ev": 3.82, "bonds_of_the_added_S": "Si at 2.05, Si at 2.16 Å", "unpaired_electrons_tried_in_either_method": [0], "starts": {"HSE06": 1, "r²SCAN": 10}, "largest_force_ev_per_angstrom": 0.008, "relaxed_positions_of_atoms_that_moved_over_0.15_angstrom": {"N21": [5.98, 7.49, 6.66], "O43": [8.33, 2.61, 3.02], "O45": [5.01, 6.26, 2.31], "O46": [7.33, 2.35, 0.52], "O48": [6.44, 3.45, 9.02], "O51": [9.26, 0.1, 1.82], "O54": [5.78, 1.81, 2.28], "O57": [4.41, 3.97, 1.01], "O65": [6.6, 4.33, 2.32], "O87": [6.3, 8.19, 10.54], "Si90": [7.05, 2.8, 2.05], "Si93": [5.54, 5.07, 1.34], "Si103": [4.4, 6.14, 7.19], "S110": [6.38, 5.47, 11.24]}}, {"charge": "−1", "unpaired_electrons": 1, "carriers": "some trapped elsewhere in the film", "lowest_of_the_charges_tried_at_fermi_levels": "above 3.92 eV", "formation_energy_in_r2scan_ev": 7.06, "correction_included_in_hse06_ev": 0.0, "bonds_of_the_added_S": "Si at 2.05, Si at 2.16 Å", "atoms_with_most_spin": [{"atom": "Hf2", "spin": 0.51, "from_the_added_atom_angstrom": 4.6, "bonds": "N at 1.94, O at 2.08, N at 2.13, O at 2.39, O at 2.48 Å"}, {"atom": "Hf16", "spin": 0.16, "from_the_added_atom_angstrom": 5.9, "bonds": "N at 2.10, O at 2.11, N at 2.13, O at 2.19, N at 2.20, N at 2.25 Å"}], "other_minima": [{"uncorrected_energy_over_this_in_hse06_ev": 0.24, "unpaired_electrons": 1}], "unpaired_electrons_tried_in_either_method": [1], "starts": {"HSE06": 3, "r²SCAN": 13}, "largest_force_ev_per_angstrom": 0.015, "relaxed_positions_of_atoms_that_moved_over_0.15_angstrom": {"Hf2": [6.5, 0.7, 11.9], "N36": [6.24, 10.55, 0.68], "N37": [3.0, 1.6, 11.27], "O43": [8.46, 2.91, 3.36], "O45": [4.84, 6.29, 2.01], "O46": [7.82, 2.51, 0.94], "O48": [6.41, 3.42, 8.92], "O51": [9.02, 0.18, 2.07], "O54": [6.0, 1.88, 2.42], "O58": [8.2, 3.58, 7.07], "O63": [8.54, 4.91, 9.26], "O65": [6.51, 4.46, 2.42], "O85": [1.88, -0.31, 0.19], "O89": [3.94, 11.47, 0.61], "Si90": [7.19, 3.0, 2.36], "Si93": [5.49, 5.02, 1.28], "Si100": [8.03, 3.46, 8.72], "Si108": [5.37, 4.5, 9.51], "S110": [6.48, 5.25, 11.2]}}]}